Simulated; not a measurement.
{"formula": "CuAuAl", "space_group": "I4mm", "property": "plasma frequency and Fermi velocity", "method": {"name": "r²SCAN", "program": "The DFT code and BoltzTraP2 26.3.1", "known_error": "In our tests on 28 metals, its plasma frequencies missed the measured ones by 13% in the median and were mostly too high, most of all in the magnets Fe and FeSn, at 1.7 and 2.6 times the measured."}, "notes": ["BoltzTraP2 interpolated the bands from 399 irreducible k-points. The sums over the Fermi surface are at 300 K, without spin–orbit coupling. The plasma frequency is Drude's, unscreened. All electrons are taken to have one mean free path λ, which isn't calculated. Correlations that make electrons heavier are left out."], "structure": {"cell": {"a": 3.218, "c": 8.321}, "sites": [["Cu", "2a", 0, 0, 0], ["Au", "2a", 0, 0, 0.3228], ["Al", "2a", 0, 0, 0.6512]], "relaxed_in": "r²SCAN", "starting_structure": "a calculated one from the Alexandria database"}, "values": {"plasma_frequency_eV": 7.63, "rms_fermi_velocity_1e5_m_per_s": 11.4, "resistivity_times_mean_free_path_1e-16_ohm_m2": 9.9, "lowest_plasma_frequency_eV": 6.46, "highest_plasma_frequency_eV": 8.15, "resistivity_times_mean_free_path_along_best_axis_1e-16_ohm_m2": 8.86, "resistivity_times_mean_free_path_along_worst_axis_1e-16_ohm_m2": 13.0}, "ground_state": {"method": "r²SCAN", "program": "dft", "energy_above_hull_meV_per_atom": 13, "magnetic_order": "none"}, "notes_on_the_results": {"notes": ["The plasma frequency is 8.15 eV in the ab plane and 6.46 along c, with a root mean square of 7.63. On their own k-mesh, these sums have 0.25 states per eV and atom at the Fermi level.", "The resistivity times λ is 8.86 × 10⁻¹⁶ Ω m² in the ab plane and 13.0 along c, with a harmonic mean of 9.90."]}, "run_times": {"this_property": ["r²SCAN single point with band energies, 3 runs (3 atoms, 972 k-points): from 10 s (bands at 153 k-points) to 14 s (bands at 320 k-points) on 4 vCPUs (AMD EPYC), summing to 37 s.", "BoltzTraP2, band interpolation and Boltzmann transport, 2 runs (3 atoms, 2 bands): 6 s (399 irreducible k-points) and 7 s (153 irreducible k-points) on 4 vCPUs (AMD EPYC).", "Together these used 3.3 vCPU-minutes."]}}